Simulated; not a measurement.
{"title": "HCl breaking its H–Cl bond, on bare Ru(0001)", "sort": "an etchant's dissociation", "process": "chemical etching, by neutral molecules or atoms in a vacuum, with no ions, light or solvent", "equation": "the surface + HCl(g) → Cl (on 3 Ru) + H (on 3 Ru)", "notation": "A star marks an atom that is bound to the rest of the solid, a dot a dangling bond, and (g) one molecule or atom in the gas.", "surface": "bare Ru(0001).", "molecules": ["HCl, hydrogen chloride"], "series": [{"series": "A molecule breaks one of its bonds on a bare surface (the surface: bare Ru(0001))", "what_changes": "the etchant", "here": "HCl"}, {"series": "A molecule breaks one of its bonds on a bare surface (the etchant: HCl)", "what_changes": "the surface and its site", "here": "bare Ru(0001)"}], "method": {"slab": "The slab was cut from the bulk crystal, with 4 atomic layers. The lowest 2 are held at the bulk's places. For this record DFT relaxed all but the 32 held atoms of the slab's 64 (Ru₆₄), in a periodic cell of 10.79 by 10.79 Å at 120° (1.01 nm²) that is 22.5 Å high.", "dft": "Plane-wave PAW DFT, with a cutoff of 510 eV (around which the plane waves fade out), a 3×3 mesh of k-points shifted from Γ by 0.5 and 0.5 of a step, Gaussian smearing of 0.2 eV and a dipole correction. Each gas is one molecule in a box, at the same cutoff. Structures were converged on r²SCAN+rVV10's own forces, to 0.03 eV/Å unless a doubt says otherwise, by our optimiser, in which a learned potential only chooses the next point. Each energy is then a single point with a search for lower electronic states, magnetic ones included. The values in rev-vdW-DF2 and RPBE are such single points on r²SCAN+rVV10's structures, and not those methods' own minima or saddles. RPBE has no dispersion term, so can put a state that dispersion binds, as it does a large adsorbed molecule, far too high.", "search": "Paths were searched with the potential PET-MAD (PET-MAD-S 1.6, learned from r²SCAN without spin), with D3(BJ) added. From 1 choice of reacting atoms it relaxed 104 poses with the bonds half made, tried to climb from 10 of them to saddles, and drove the bonds from 10 other starts, and found 10 paths, repeats included. 2 of the lowest paths were then tried in DFT. The record gives one that runs downhill from the gas if there is one, and otherwise the lowest, preferring those without side reactions. A lower path, or another reaction altogether, may exist. Any barrier between the gas and the path's start wasn't searched for in DFT. Beside those counts, a second search from 29 new starts, with another learned potential, offered DFT no further path. The lowest product was sought from poses of the whole gas, and then by 365 relaxations in another learned potential, with the fragments set down at random sites or as in like cases' products. DFT relaxed 4 of the forms that those searches gave. The times that are listed leave out those searches' runs on the potentials.", "zero_point_terms": "They are harmonic, from the vibrations of 4 atoms at and around the reacting bonds, with all the others held.", "warnings": "The optimiser's points go through the program's interface for dynamics, which can warn of a trajectory's energy whenever the search jumps to an unrelated structure. A real change of electronic state at a given structure shows against its single point, and is then listed as a doubt."}, "known_errors": ["This sort of step hasn't been checked against measurements. Where 17 saddles from the same search were set against experiments, mostly for small molecules on silicon and metals, r²SCAN+rVV10's energy from the gas was off by 0.38 eV on average (70% of their mean size), and too low in 16. In a related check of 14 measured bonds of H, O, Cl and I atoms to metals, r²SCAN+rVV10 overbound by a mean 12% (28% in the four with a halogen), where RPBE erred by 5%.", "In a random 44 steps with a whole barrier, a harder search from another seed moved that by a mean 0.04 eV (3%), and lowered no highest saddle by over 0.05 eV, but in two it found only a barrier 0.3 or 0.5 eV (5 or 48%) higher. Of eight with a partial or stray path, it lowered one by 1.05 eV (75% of those barriers' mean). Of 11 with no barrier, it gave a saddle in one. ", "Energies are electronic ones, extrapolated to no smearing, with no zero-point, thermal or entropy terms and no spin–orbit coupling. They hold for this slab and coverage, and the slab's size wasn't varied for this case."], "reacting_bonds": {"mechanism_searched": "One H–Cl bond parts. The halves were drawn towards open atoms of the surface, but are free to end anywhere, or to part further.", "site_and_mechanism": "with Cl drawn to Ru and H to Ru", "bonds_to_break": ["Cl65–H66"], "pairs_that_the_search_drew_together": ["Ru49–Cl65", "Ru50–H66"]}, "outcome": "No barrier was found along this path. DFT followed it downhill to the reacted state. It starts 0.46 eV below the reactants apart, with the gas's nearest atom 2.6 Å from one of the surface's. That took a rough scan of the bonds' lengths out of a shallow minimum, which rose by no more than 0.01 eV.", "values": [{"quantity": "barrier from the path's start to its end", "definition": "No saddle was found, in r²SCAN+rVV10. The other methods didn't test that.", "eV": {"r²SCAN+rVV10": 0.0}}, {"quantity": "adsorption energy", "definition": "The energy of the path's start less that of the reactants apart. It's negative where the gas binds, before it reacts. Only places near the reacting sites were searched.", "eV": {"r²SCAN+rVV10": -0.46, "rev-vdW-DF2": -0.35, "RPBE": 0.14}, "agreement": "The slab's 2 methods with dispersion agree on the sign, and span 0.11 eV, or 24% of r²SCAN+rVV10's value. RPBE, without dispersion, has the opposite sign to r²SCAN+rVV10.", "zero_point_term_to_add_eV": {"r²SCAN+rVV10": 0.03}}, {"quantity": "reaction energy", "definition": "The energy of the path's end less that of the reactants apart. It's negative where the step releases energy. The product is the minimum in which this path ends, and may not be the lowest.", "eV": {"r²SCAN+rVV10": -2.53, "rev-vdW-DF2": -2.24, "RPBE": -1.54}, "agreement": "The slab's 2 methods with dispersion agree on the sign, and span 0.29 eV, or 11% of r²SCAN+rVV10's value. RPBE, without dispersion, has the same sign as r²SCAN+rVV10.", "zero_point_term_to_add_eV": {"r²SCAN+rVV10": 0.02}}], "notes": ["A separate search over sites and conformers found no product of this equation alone that lies more than 0.05 eV below this path's."], "states": {"about": "All of these are r²SCAN+rVV10's, unless a key names another method. An atom's number is its place in the cell, and a bonded neighbour is any atom within about 1.3 times the sum of the covalent radii, which at a saddle can be a mere contact. Energies count from the surface before the step, with any arriving gas far away. Stiff vibrations are the harmonic ones above 1300 cm⁻¹, of the atoms around the reacting bonds alone. Where a molecule has no bound empty level, its LUMO is a state of its box. A d band's centre is taken from 10 eV below the Fermi level to 5 eV above. The dipole is the whole cell's, and is positive where its positive end is on top.", "in_order": [{"state": "the surface before the step", "is": "a minimum", "bonded_neighbours_Å": {"Ru49": "9 Ru at 2.57 to 2.70", "Ru50": "9 Ru at 2.57 to 2.70"}, "bader_charges_e": {"Ru49": -0.06, "Ru50": -0.06}, "work_function_eV": 5.15, "d_band_centres_from_the_fermi_level_eV": {"Ru49": -1.65, "Ru50": -1.65}, "dipole_e_Å": 0.02}, {"state": "the arriving gas", "is": "a molecule of HCl", "lengths_Å": {"Cl65–H66": 1.28}, "stiff_vibrations_per_cm": [2972], "bonded_neighbours_Å": {"Cl65": "H66 1.28", "H66": "Cl65 1.28"}, "bader_charges_e": {"Cl65": -0.29, "H66": 0.29}, "homo_lumo_gap_eV": {"r²SCAN+rVV10": 7.77}}, {"state": "the path's start", "is": "a minimum", "energy_eV": -0.46, "lengths_Å": {"Cl65–H66": 1.3, "Ru49–Cl65": 2.56, "Ru50–H66": 3.19}, "stiff_vibrations_per_cm": [2730], "bonded_neighbours_Å": {"Ru49": "Cl65 2.56, 9 Ru at 2.60 to 2.73", "Ru50": "9 Ru at 2.55 to 2.73", "Cl65": "H66 1.30, Ru49 2.56", "H66": "Cl65 1.30"}, "bader_charges_e": {"Ru49": 0.03, "Ru50": -0.09, "Cl65": -0.28, "H66": 0.32, "sum over the atoms from the gas": 0.03}, "work_function_eV": 4.68, "dipole_e_Å": 0.28}, {"state": "the path's end", "is": "a minimum", "energy_eV": -2.53, "lengths_Å": {"Cl65–H66": 3.33, "Ru49–Cl65": 2.5, "Ru50–H66": 3.33}, "bonded_neighbours_Å": {"Ru49": "H66 1.87, Cl65 2.50, 9 Ru at 2.61 to 2.74", "Ru50": "9 Ru at 2.54 to 2.74", "Cl65": "Ru54 2.45, Ru53 2.45, Ru49 2.50", "H66": "Ru49 1.87, Ru61 1.90, Ru64 1.90"}, "bader_charges_e": {"Ru49": 0.15, "Ru50": -0.03, "Cl65": -0.47, "H66": -0.28, "sum over the atoms from the gas": -0.75}, "work_function_eV": 5.07, "dipole_e_Å": 0.05, "other_bonds_since_the_reactants": "Ru49–H66, Ru53–Cl65, Ru54–Cl65, Ru61–H66 and Ru64–H66 formed"}]}, "structures": {"about": "Positions in Å of the reacting groups and the atoms that hold them, with the vacuum along +z. The minima and saddles are r²SCAN+rVV10's. The slab is periodic in its plane, so two bonded atoms may be printed a cell apart.", "the path's start": "Ru49 1.35 0.78 12.35; Ru50 -0.02 3.14 12.29; Ru53 4.07 0.78 12.30; Ru54 2.71 3.14 12.30; Ru61 -1.38 0.79 12.30; Ru64 -0.01 -1.58 12.30; Cl65 1.28 0.82 14.91; H66 0.17 1.49 15.01", "the path's end": "Ru49 1.36 0.78 12.36; Ru50 -0.04 3.15 12.29; Ru53 4.05 0.78 12.32; Ru54 2.69 3.13 12.32; Ru61 -1.38 0.78 12.32; Ru64 -0.02 -1.58 12.32; Cl65 2.77 1.61 14.24; H66 -0.01 0.00 13.38"}, "run_times": ["search for the step's paths with the learned potential PET-MAD and D3(BJ) (66 atoms): 428 s on 16 vCPUs (AMD EPYC).", "starts for a second search with the learned potential PET-MAD and D3(BJ) (66 atoms): 175 s on 8 vCPUs (AMD EPYC).", "searches for saddles and their ends with a learned potential, and not DFT (66 atoms): 16 s on one shared H100.", "r²SCAN+rVV10 relaxation, with the learned potential PET-MAD choosing the steps, 6 runs (64 to 66 atoms): 67 to 413 s each on 16 vCPUs (AMD EPYC, AMD EPYC 9755, Intel Xeon 6975P-C).", "r²SCAN+rVV10 single point, with a search for lower electronic states, 8 runs (64 to 66 atoms): 408 to 899 s each on 16 vCPUs (AMD EPYC, AMD EPYC 9755, Intel Xeon 6975P-C).", "r²SCAN+rVV10 relaxation of a molecule in the DFT code, with the learned potential PET-MAD choosing the steps (2 atoms): 11 s on 8 vCPUs (AMD EPYC).", "r²SCAN+rVV10 single point of a molecule in the DFT code, with a search for lower electronic states (2 atoms): 14 s on 8 vCPUs (AMD EPYC).", "r²SCAN+rVV10 search for saddles and their ends in the DFT code, with the learned potential PET-MAD choosing the steps (66 atoms): 1,586 s on 16 vCPUs (AMD EPYC).", "rev-vdW-DF2 single point of a molecule in the DFT code, with a search for lower electronic states (2 atoms): 8 s on 8 vCPUs (AMD EPYC).", "RPBE single point of a molecule in the DFT code, with a search for lower electronic states (2 atoms): 5 s on 8 vCPUs (AMD EPYC).", "rev-vdW-DF2 single point, with a search for lower electronic states (64 atoms): 184 s on 16 vCPUs (AMD EPYC).", "RPBE single point, with a search for lower electronic states (64 atoms): 177 s on 16 vCPUs (AMD EPYC).", "rev-vdW-DF2 single points on 2 structures in the DFT code, with a search for lower electronic states (66 atoms): 377 s on 16 vCPUs (AMD EPYC).", "RPBE single points on 2 structures in the DFT code, with a search for lower electronic states (66 atoms): 348 s on 16 vCPUs (AMD EPYC).", "r²SCAN+rVV10 force constants by finite differences in the DFT code, 3 runs (64 to 66 atoms): 246 to 499 s each on 16 vCPUs (AMD EPYC).", "r²SCAN+rVV10 force constants by finite differences in the DFT code (2 atoms): 21 s on 8 vCPUs (AMD EPYC)."]}